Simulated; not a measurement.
{"subject": "A step of wet etching: the Si–Br bond of SiH₂(SiH₃)–Br, attacked in water by H₃O⁺ (hydrolysis), with 3 further water molecules", "context": "The cluster is a free molecule that stands for one site of silicon after a halogen's etch, with no lattice to hold it. The etchant is met in acid baths. Clusters and etchants are crossed systematically, so this needn't be a workable etch, and one step's rate isn't a film's etch rate.", "cluster_smiles": "[SiH3][SiH2:1][Br:2]", "etchant_smiles": "[OH3+:3]", "numbered_atoms": "1 is the centre, 2 leaves it, and 3 or an atom like it attacks. Protons on N, O, S and halogens are free to move, so the names are of the starting forms.", "total_charge": 1, "method": {"search": "A learned potential (OrbMol-v2), with a correction for the solvent that we fitted to DFT, searched at random for the complexes, intermediates and saddles, with protons passing directly or by way of the other molecules. It kept only paths on which the named etchant breaks the named bond, though a water may bind the centre too, and which leave the cluster's other bonds whole. So an attack by another of the molecules, on another bond or on a capping group may be faster. Most of that search ran on a quicker network that we taught to copy the potential, which then refined the lowest. All structures are closed shells, so no path by way of radicals, or of the solid's own electrons and holes, was searched.", "structures_and_vibrations": "B3LYP-D4 in PySCF, in a C-PCM continuum of water with SMD's radii (but at least 2 Å for metals), then converged the lowest candidates, followed each saddle downhill to both its ends by relaxations in short steps, and gave the vibrations, by differences of its forces. Its basis is def2-SVP on H to F, and def2-TZVP on heavier atoms without the main groups' f functions, with diffuse functions on N, chalcogens and halogens. Every structure, vibration and energy here is from DFT or beyond. ", "energies": "Final energies are single points by PySCF, in the def2-TZVPD basis with density fitting, in SMD's continuum of water at 25 °C, with SMD18's radii for Br and I and at least 2 Å for each metal. Elements past Kr have def2's scalar-relativistic core potentials, and there is no other relativity, no spin–orbit coupling and no counterpoise correction. The second continuum is C-PCM, with 1.2 times the van der Waals radii (1.32 Å for H, and at least 2.4 Å for metals) and no surface tensions. The values in a vacuum are on the same structures. There most ions with two or more negative charges don't bind their last electrons, which only the basis holds in. CCSD(T) is a composite estimate of its basis limit in a vacuum, with ωB97M-V's solvation energy added: Hartree–Fock in quadruple zeta, MP2's correlation extrapolated from triple and quadruple zeta (both by PySCF), and Psi4's DLPNO-CCSD(T) less its local MP2 in triple zeta, with its normal cut-offs, but for a tight one on pairs and looser ones on triples. The bases are jun-cc-pV(n+d)Z for H, B to F and Al to Cl, cc-pwCVnZ for the d block, and aug-cc-pwCVnZ less its highest diffuse shell for the heavier p block, with core potentials from Cu on. The d block's outer cores and the heavier p block's d shells are correlated, and other cores are frozen. On 14 small reactions of ours, the local approximation was 0.014 eV (0.6% of their mean size) from canonical CCSD(T) on average, and at most 0.04 eV (3%), and bound every complex a little too weakly. ωB97M-V was repeated in def2-QZVPPD, as a check of the basis. Psi4 repeated ωB97M-V as a second code, with PCMSolver's IEF-PCM on the same spheres, in the median of five tilings. It began from PySCF's orbitals in a small basis, and took from PySCF SMD's surface tensions and any core potentials' integrals.", "charges_and_bond_orders": "Charges, Wiberg's bond orders (both in intrinsic atomic orbitals) and frontier levels are ωB97M-V's in SMD. Atoms are numbered by their lines in that point's own structure, and angles are in degrees.", "free_energies": "A free energy adds to each method's energy the zero-point and thermal terms of a rigid rotor and harmonic oscillator, with Grimme's free-rotor entropy for soft modes, at 1 mol/L. Each state is the lowest arrangement that was found for it, with no symmetry number or entropy of conformers, so values are for one bond. Changes of conformer and of hydrogen bonds, the moves of protons away from an intermediate's centre or within the reactants' and products' complexes, and a metal's uptake of water are all taken to be fast.", "barriers_and_rates": "The barrier is the largest rise in free energy along the path, from the separate reactants, their complex, or any intermediate that is reached before that rise's top. B3LYP-D4, with estimated thermal terms, judges which minima off the path are so reached. But where such a minimum seemed deep enough to raise the barrier, and its way in lay within about 30 kJ/mol of that top, ωB97M-V at 25 °C settles it for all methods. Every method's barrier is along the path that is lowest by ωB97M-V, which needn't be its own lowest. Rates are Eyring's, with no tunnelling or recrossing. The continuum is that of pure water at 25 °C at every temperature, which is a rough stand-in for a hot or concentrated bath, and its own entropy is counted in the energy. Bringing molecules together costs a gas's entropy here, so a barrier from the separate reactants probably grows too fast with temperature, by roughly 15 kJ/mol in 100 K, and these rates give no reliable activation energy."}, "known_errors": "These calculations missed their check against measurements, in every method. On 31 measured rates of molecules in water, ωB97M-V's barriers are 13 kJ/mol (17%) off on average, which is over a hundredfold in rate. It orders 49 of 53 clearly different pairs of molecules' rates rightly, but its differences are about as far off as the measured ones are large. Against 19 etch rates of Si, Ge and their compounds, each taken as one site's barrier, it's 27 kJ/mol (30%) off, and orders only 16 of 21 clear pairs rightly, so it doesn't predict selectivities. Its 22 activation energies are 30 kJ/mol (51%) too low on average. No molecule tested an oxidation, fluoride's attack on Si, or any bond of Si or Ge but Si–O, and nothing tested HfO₂, ZrO₂, a low-k film or any III–V compound but AlN. H₃O⁺ has to stay beside the bond, and one of its own few waters attacks, so its barrier is probably higher than in a bath. Water's own path also runs in such a bath, so a barrier above water's doesn't mean that this etchant slows the step. In our own tests, three new searches in place of the one, with an earlier and less thorough way of following them up, moved 102 barriers by 4 kJ/mol (6%) on average, 13 of them by over 10, and by at most 26. Converging and vibrating the structures again in a triple-zeta basis on every atom moved 21 smaller cases' barriers by 1.2 kJ/mol (1.4%) on average, and by at most 4. The forces leave out the grid's response. Adding it, on a finer grid, moved 34 structures' free energies by 0.3 kJ/mol on average (0.4% of a typical barrier), and by at most 3.", "separate_reactants": {"about": "The zero of every level is the cluster alone at 1 mol/L, and the etchant together with its waters at 1 mol/L, each in the continuum.", "cluster": {"centre": "Si2", "centre's_charge": 0.54, "centre's_neighbours": [{"atoms": "Si2–Br3", "group": "Br, which leaves", "length_ang": 2.28, "bond_order": 0.89, "charge": -0.33, "hydrogen_bonds_accepted": 0}, {"atoms": "Si2–Si1", "group": "SiH₃", "length_ang": 2.344, "bond_order": 0.98, "charge": 0.41, "angle_from_the_leaving_atom": 107}, {"atoms": "Si2–H7", "group": "H", "length_ang": 1.482, "bond_order": 0.94, "charge": -0.12, "angle_from_the_leaving_atom": 106}, {"atoms": "Si2–H8", "group": "H", "length_ang": 1.481, "bond_order": 0.94, "charge": -0.12, "angle_from_the_leaving_atom": 106}], "highest_filled_eV": -9.959, "lowest_empty_eV": 0.653}, "etchant_with_its_waters": {"molecules": "H₃O⁺ + 3 H₂O", "highest_filled_eV": -12.24, "imaginary_modes_counted_as_real_per_cm": ["30i"]}}, "mechanism": "associative: the centre takes a new group, and the bond breaks afterwards", "lowest_path_found": [{"point": "the reactants' complex", "molecules": "Si₂H₅Br + H₃O⁺ + 3 H₂O", "free_energy_at_25_C_kJ_per_mol": {"ωB97M-V": 35.5, "PBE0-D3(BJ)": 35.3, "r²SCAN-D4": 36.8, "LC-ωPBE-D3(BJ)": 35.8, "CCSD(T)": 39.1, "ωB97M-V in C-PCM": 43.2}, "energy_without_thermal_terms_by_ωB97M-V_kJ_per_mol": -22.1, "centre": "Si2", "centre's_charge": 0.54, "centre's_neighbours": [{"atoms": "Si2–Br3", "group": "Br, which leaves", "length_ang": 2.315, "bond_order": 0.83, "charge": -0.37, "hydrogen_bonds_accepted": 0}, {"atoms": "Si2–Si1", "group": "SiH₃", "length_ang": 2.344, "bond_order": 0.99, "charge": 0.4, "angle_from_the_leaving_atom": 103}, {"atoms": "Si2–H11", "group": "H", "length_ang": 1.475, "bond_order": 0.94, "charge": -0.12, "angle_from_the_leaving_atom": 103}, {"atoms": "Si2–H12", "group": "H", "length_ang": 1.477, "bond_order": 0.94, "charge": -0.12, "angle_from_the_leaving_atom": 104}]}, {"point": "held point 1", "what": "No lower saddle was found for this part, in which Si2–O6 forms. In its place this is the structure relaxed with Si2–O6 held apart, from which DFT falls to the bonded side when it's let go.", "force_left_on_that_bond_eV_per_ang": 0.06, "free_energy_at_25_C_kJ_per_mol": {"ωB97M-V": 54.4, "PBE0-D3(BJ)": 54.8, "r²SCAN-D4": 55.0, "LC-ωPBE-D3(BJ)": 55.4, "CCSD(T)": 56.9, "ωB97M-V in C-PCM": 69.2}, "energy_without_thermal_terms_by_ωB97M-V_kJ_per_mol": -4.0, "centre": "Si2", "centre's_charge": 0.53, "centre's_neighbours": [{"atoms": "Si2–Br3", "group": "Br, which leaves", "length_ang": 2.292, "bond_order": 0.87, "charge": -0.34, "hydrogen_bonds_accepted": 0}, {"atoms": "Si2–Si1", "group": "SiH₃", "length_ang": 2.347, "bond_order": 0.98, "charge": 0.4, "angle_from_the_leaving_atom": 106}, {"atoms": "Si2–O6", "group": "OH₂", "length_ang": 3.368, "bond_order": 0, "charge": -0.83, "hydrogen_bonds_accepted": 0, "angle_from_the_leaving_atom": 169}, {"atoms": "Si2–H11", "group": "H", "length_ang": 1.48, "bond_order": 0.94, "charge": -0.12, "angle_from_the_leaving_atom": 105}, {"atoms": "Si2–H12", "group": "H", "length_ang": 1.478, "bond_order": 0.94, "charge": -0.12, "angle_from_the_leaving_atom": 105}], "other_imaginary_modes_counted_as_real_per_cm": ["36i"]}, {"point": "intermediate 1", "what": "an adduct", "molecules": "Si₂H₇OBr + H₃O⁺ + 2 H₂O", "free_energy_at_25_C_kJ_per_mol": {"ωB97M-V": 46.2, "PBE0-D3(BJ)": 46.1, "r²SCAN-D4": 46.0, "LC-ωPBE-D3(BJ)": 48.6, "CCSD(T)": 57.2, "ωB97M-V in C-PCM": 57.8}, "energy_without_thermal_terms_by_ωB97M-V_kJ_per_mol": -22.4, "centre": "Si2", "centre's_charge": 0.64, "centre's_neighbours": [{"atoms": "Si2–Br3", "group": "Br, which leaves", "length_ang": 2.609, "bond_order": 0.47, "charge": -0.56, "hydrogen_bonds_accepted": 1}, {"atoms": "Si2–Si1", "group": "SiH₃", "length_ang": 2.341, "bond_order": 0.99, "charge": 0.38, "angle_from_the_leaving_atom": 87}, {"atoms": "Si2–O7", "group": "OH₂", "length_ang": 1.969, "bond_order": 0.36, "charge": -0.69, "hydrogen_bonds_accepted": 0, "angle_from_the_leaving_atom": 174}, {"atoms": "Si2–H11", "group": "H", "length_ang": 1.47, "bond_order": 0.93, "charge": -0.14, "angle_from_the_leaving_atom": 87}, {"atoms": "Si2–H12", "group": "H", "length_ang": 1.472, "bond_order": 0.94, "charge": -0.12, "angle_from_the_leaving_atom": 91}]}, {"point": "saddle 1", "what": "Between the two ends of its descents, Si2–Br3 breaks and H20 moves from O4 to O6.", "unstable_mode_per_cm": "471i", "that_mode_mostly_changes": ["O6–H20", "O4–H20"], "free_energy_at_25_C_kJ_per_mol": {"ωB97M-V": 54.1, "PBE0-D3(BJ)": 52.8, "r²SCAN-D4": 48.8, "LC-ωPBE-D3(BJ)": 56.4, "CCSD(T)": 67.0, "ωB97M-V in C-PCM": 66.5}, "energy_without_thermal_terms_by_ωB97M-V_kJ_per_mol": -9.7, "centre": "Si2", "centre's_charge": 0.75, "centre's_neighbours": [{"atoms": "Si2–Br3", "group": "Br, which leaves", "length_ang": 3.037, "bond_order": 0.21, "charge": -0.67, "hydrogen_bonds_accepted": 1}, {"atoms": "Si2–Si1", "group": "SiH₃", "length_ang": 2.342, "bond_order": 0.98, "charge": 0.37, "angle_from_the_leaving_atom": 78}, {"atoms": "Si2–O4", "group": "OH₂", "length_ang": 1.78, "bond_order": 0.54, "charge": -0.76, "hydrogen_bonds_accepted": 0, "angle_from_the_leaving_atom": 169}, {"atoms": "Si2–H11", "group": "H", "length_ang": 1.47, "bond_order": 0.94, "charge": -0.14, "angle_from_the_leaving_atom": 75}, {"atoms": "Si2–H12", "group": "H", "length_ang": 1.475, "bond_order": 0.94, "charge": -0.13, "angle_from_the_leaving_atom": 85}], "other_changing_bonds": [{"atoms": "O4–H20", "length_ang": 1.183, "bond_order": 0.44}, {"atoms": "O6–H20", "length_ang": 1.237, "bond_order": 0.39}], "other_imaginary_modes_counted_as_real_per_cm": ["39i"]}, {"point": "the products' complex", "molecules": "Si₂H₆O + Br⁻ + 2 H₃O⁺ + H₂O", "energy_without_thermal_terms_by_ωB97M-V_kJ_per_mol": -19.5, "centre": "Si2", "centre's_charge": 0.84, "centre's_neighbours": [{"atoms": "Si2–Br3", "group": "Br, which leaves", "length_ang": 4.142, "bond_order": 0, "charge": -0.73, "hydrogen_bonds_accepted": 2}, {"atoms": "Si2–Si1", "group": "SiH₃", "length_ang": 2.351, "bond_order": 0.97, "charge": 0.35}, {"atoms": "Si2–O7", "group": "OH", "length_ang": 1.689, "bond_order": 0.69, "charge": -0.84, "hydrogen_bonds_accepted": 1}, {"atoms": "Si2–H11", "group": "H", "length_ang": 1.484, "bond_order": 0.93, "charge": -0.15}, {"atoms": "Si2–H12", "group": "H", "length_ang": 1.482, "bond_order": 0.94, "charge": -0.14}]}], "barrier": {"range_over_the_methods_kJ_per_mol": 14.8, "that_range_as_percent_of_ωB97M-V's_barrier": 27, "by_ωB97M-V_it_runs": "from the separate reactants to held point 1", "its_parts_by_ωB97M-V_kJ_per_mol": {"energy_in_a_vacuum": 70.3, "the_continuum": -74.3, "zero_point_energy": 7.1, "thermal_enthalpy": -0.2, "minus_T_times_entropy": 51.4}, "the_same_rise_by_the_structures'_B3LYP-D4_kJ_per_mol": 58.4, "the_same_rise_in_repeats_kJ_per_mol": {"ωB97M-V/def2-QZVPPD": 55.6, "ωB97M-V by Psi4": 53.9}}, "rates": [{"celsius": 25, "barrier_by_ωB97M-V_kJ_per_mol": 54.4, "log10_of_the_rate_per_second_with_1_mol_per_L_of_etchant": {"ωB97M-V": 3.3, "PBE0-D3(BJ)": 3.2, "r²SCAN-D4": 3.2, "LC-ωPBE-D3(BJ)": 2.9, "CCSD(T)": 1.1, "ωB97M-V in C-PCM": 0.7}, "log10_of_the_dilute_rate_constant_from_the_separate_reactants_by_ωB97M-V_L_per_mol_s": 3.3}, {"celsius": 80, "barrier_by_ωB97M-V_kJ_per_mol": 65.4, "log10_of_the_rate_per_second_with_1_mol_per_L_of_etchant": {"ωB97M-V": 3.2, "PBE0-D3(BJ)": 3.3, "r²SCAN-D4": 3.3, "LC-ωPBE-D3(BJ)": 2.9, "CCSD(T)": 1.3, "ωB97M-V in C-PCM": 1.2}}, {"celsius": 160, "barrier_by_ωB97M-V_kJ_per_mol": 81.7, "log10_of_the_rate_per_second_with_1_mol_per_L_of_etchant": {"ωB97M-V": 3.1, "PBE0-D3(BJ)": 3.3, "r²SCAN-D4": 3.5, "LC-ωPBE-D3(BJ)": 2.8, "CCSD(T)": 1.6, "ωB97M-V in C-PCM": 1.6}}], "net_reaction": {"about": "That bond's reaction with the neutral reagent, between separate molecules in the continuum with no explicit water, each at 1 mol/L but for water, which is pure. Against eight measured equilibria, ωB97M-V's net reactions are 28 kJ/mol (109%) too favourable for the four in which HF replaces a borate's OH, and 6 (47%) off on average for the rest.", "smiles": "O + [SiH3][SiH2]Br >> Br + O[SiH2][SiH3]", "free_energy_at_25_C_kJ_per_mol": {"ωB97M-V": 11.7, "PBE0-D3(BJ)": 19.7, "r²SCAN-D4": 11.9, "LC-ωPBE-D3(BJ)": 14.2, "CCSD(T)": 14.3, "ωB97M-V in C-PCM": 5.1}, "energy_without_thermal_terms_by_ωB97M-V_kJ_per_mol": 27.1}, "starts_in_the_search": 12389, "doubts": ["Some of these results are doubtful; see the notes after them."], "series": ["Si–Br, with H or SiH₃ on the centre, in which what changes is the number of SiH₃ groups on the centre", "SiH₂(SiH₃)–Br with each etchant"], "structures_ang": {"the separate cluster": ["Si 1.222 0.117 -0.001", "Si -1.102 -0.090 0.229", "Br -1.976 -0.314 -1.864", "H 1.846 0.265 1.340", "H 1.752 -1.099 -0.667", "H 1.522 1.313 -0.827", "H -1.748 1.109 0.814", "H -1.514 -1.301 0.976"], "the reactants' complex": ["Si -0.739 -1.874 0.324", "Si 1.542 -1.931 -0.217", "Br 1.668 -3.722 -1.678", "O -0.079 0.962 -2.381", "O 0.097 1.956 -0.014", "O -2.187 1.969 1.166", "O 1.613 0.373 1.381", "H -1.154 -3.241 0.725", "H -1.494 -1.475 -0.893", "H -1.043 -0.923 1.422", "H 2.063 -0.811 -1.023", "H 2.456 -2.312 0.879", "H -0.389 1.620 -3.025", "H -0.713 0.229 -2.444", "H 1.300 0.254 2.293", "H 0.009 1.548 -0.949", "H -0.827 1.957 0.431", "H -2.906 2.326 0.619", "H -2.460 1.060 1.378", "H 2.535 0.667 1.463", "H 0.709 1.365 0.543"], "held point 1": ["Si 1.421 0.865 -1.315", "Si 2.796 -0.301 0.189", "Br 4.833 0.745 0.124", "O -2.071 -1.361 -1.141", "O -0.705 0.779 1.950", "O -0.095 -1.866 0.923", "O -2.341 0.889 0.008", "H 2.230 1.208 -2.512", "H 0.949 2.115 -0.667", "H 0.257 0.046 -1.726", "H 3.062 -1.705 -0.196", "H 2.373 -0.217 1.603", "H -1.696 -1.303 -2.036", "H -1.667 0.895 0.796", "H -2.893 -1.871 -1.230", "H -1.140 0.858 2.816", "H -0.005 1.454 1.946", "H -0.733 -1.821 0.186", "H -0.219 -1.014 1.382", "H -2.107 1.613 -0.602", "H -2.249 -0.009 -0.501"], "intermediate 1": ["Si 0.666 0.274 -2.078", "Si 0.826 -1.492 -0.551", "Br 3.316 -0.802 -0.188", "O -0.633 1.860 1.249", "O -2.299 -0.083 0.685", "O 1.728 1.353 1.849", "O -1.064 -2.041 -0.619", "H 0.994 1.553 -1.402", "H 1.625 0.048 -3.189", "H -0.705 0.381 -2.649", "H 0.628 -1.290 0.892", "H 1.247 -2.823 -1.020", "H -1.235 1.072 1.026", "H 0.368 1.574 1.475", "H -0.617 2.453 0.475", "H -3.036 0.312 0.185", "H -2.699 -0.410 1.510", "H 2.231 0.742 1.264", "H 1.784 0.964 2.738", "H -1.660 -1.367 -0.177", "H -1.466 -2.278 -1.474"], "saddle 1": ["Si -0.353 1.984 -1.167", "Si 1.217 1.210 0.389", "Br -0.920 2.382 2.202", "O 2.341 0.219 -0.573", "O -1.835 -0.590 1.968", "O 1.505 -2.010 -0.998", "O -1.131 -1.764 -0.198", "H -0.569 3.446 -1.044", "H -1.640 1.262 -1.012", "H 0.159 1.707 -2.541", "H 0.842 0.119 1.300", "H 2.107 2.224 0.986", "H 2.787 0.599 -1.350", "H -1.530 -2.651 -0.169", "H -1.565 -1.321 -0.950", "H -1.543 -1.032 1.073", "H -2.810 -0.628 2.025", "H 0.555 -2.008 -0.706", "H 1.965 -2.662 -0.441", "H 1.976 -0.882 -0.803", "H -1.556 0.395 2.009"], "the products' complex": ["Si 1.127 -1.997 -0.765", "Si 0.121 -2.075 1.359", "Br 2.052 1.531 2.011", "O -2.186 0.796 0.777", "O 1.384 1.882 -0.996", "O -1.074 1.343 -1.508", "O -0.364 -0.539 1.868", "H 0.209 -1.343 -1.735", "H 2.404 -1.242 -0.724", "H 1.401 -3.385 -1.226", "H 1.041 -2.641 2.377", "H -1.133 -2.864 1.327", "H -2.999 0.269 0.667", "H -1.820 1.015 -0.147", "H -1.464 0.207 1.260", "H 1.578 2.800 -1.266", "H 0.392 1.686 -1.192", "H -1.099 0.569 -2.100", "H -1.510 2.064 -1.995", "H 1.575 1.794 0.010", "H 0.367 0.129 1.997"]}, "notes_on_the_results": {"doubts": ["The highest point of the climb is held point 1, and no saddle, so the barrier is only a rough one."]}, "run_times": ["search by a learned potential (OrbMol-v2) plus a model of solvation, 2 runs (13 to 21 atoms): 310 to 2,132 s each on 16 vCPUs (AMD EPYC, Intel Xeon).", "convergence of saddles, with the descents to their ends, by B3LYP-D4 in C-PCM water, in PySCF, 2 runs (21 atoms): 283 to 532 s each on 8 vCPUs (AMD EPYC).", "relaxation of the lowest candidates by B3LYP-D4 in C-PCM water, in PySCF, 4 runs (21 atoms): 38 to 348 s each on 8 vCPUs (AMD EPYC, Intel Xeon).", "vibrations by B3LYP-D4 in C-PCM water, in PySCF, 5 runs (21 atoms): 292 to 428 s each on 16 vCPUs (AMD EPYC).", "search by a learned potential (OrbMol-v2) plus a model of solvation, 4 runs (2 to 9 atoms): 10 to 26 s each on 4 vCPUs (AMD EPYC, Intel Xeon).", "relaxation of the lowest candidates by B3LYP-D4 in C-PCM water, in PySCF, 5 runs (2 to 13 atoms): 16 to 107 s each on 4 vCPUs (AMD EPYC).", "vibrations by B3LYP-D4 in C-PCM water, in PySCF, 5 runs (2 to 13 atoms): 7 to 149 s each on 4 vCPUs (AMD EPYC, Intel Xeon).", "def2-TZVPD single points in PySCF, in four functionals in SMD water, and in ωB97M-V also in C-PCM and a vacuum, 10 runs (2 to 21 atoms): 16 to 461 s each on 4 vCPUs (AMD EPYC, Intel Xeon).", "ωB97M-V/def2-QZVPPD single point in SMD water, in PySCF, 5 runs (21 atoms): 188 to 235 s each on 8 vCPUs (AMD EPYC, Intel Xeon).", "ωB97M-V/def2-QZVPPD single point in SMD water, in PySCF, 2 runs (8 to 13 atoms): 33 to 79 s each on 4 vCPUs (AMD EPYC, Intel Xeon)."]}